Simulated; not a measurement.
{"formula": "HgCd5O6", "space_group": "C2/m", "property": "surface energy and work function", "of": {"face": "(1 0 -1)", "termination": "HgCd5O6, with HgCd5O6 at 2.37 Å beneath it as cut"}, "method": {"name": "r²SCAN on a slab", "program": "dft", "known_error": "In our r²SCAN tests, work functions were 0.2 eV too low on average and up to 0.7 (37 faces of 16 crystals), and five elements' mean surface energies within 21% of measurement; compounds' are untested."}, "notes": ["The surface stress is rough: in our test on one face of a metal, it went from 0.8 to 1.9 N/m with the mesh and the thickness.", "The cut breaks 14.9 Cd–O (2.30 to 2.38 Å) and 3.0 Hg–O (2.45 Å) bonds per nm², for the two new faces together.", "The slab is bare and stoichiometric. A learned potential (PET-OMat) chose its cut and starting positions, from which r²SCAN relaxed it. A reconstruction may have been missed, and no other thickness was tried.", "The values leave out spin–orbit coupling."], "caution": "The crystal's structure or ground state is in some doubt; see the notes after the results.", "structure": {"cell": {"a": 5.806, "b": 10.029, "c": 5.804, "beta": 109.77}, "sites": [["Hg", "2a", 0, 0, 0], ["Cd", "2d", 0, 0.5, 0.5], ["Cd", "4g", 0, 0.3333, 0], ["Cd", "4h", 0, 0.1654, 0.5], ["O", "4i", 0.2579, 0, 0.7418], ["O", "8j", 0.2459, 0.3292, 0.7474]], "relaxed_in": "r²SCAN", "starting_structure": "a calculated one from the Alexandria database", "slab": {"atoms": 60, "thickness_A": 11.9, "surface_cell": {"a": 6.68, "b": 10.03, "gamma": 90.0}}}, "values": {"surface_energy_J_per_m2": 0.65, "work_function_eV": 4.8, "tensile_surface_stress_averaged_over_directions_N_per_m": 2.6, "outer_atoms_move_out_from_slab_middle_A": {"O": 0.03, "Cd": -0.01, "Hg": 0.15}}, "ground_state": {"method": "r²SCAN", "program": "dft", "energy_above_hull_meV_per_atom": 39, "magnetic_order": "none"}, "notes_on_the_results": {"notes": ["The slab has a gap of 0.19 eV, at whose middle the Fermi level is taken.", "The remaining notes are on the crystal's structure and ground state.", "The ground state's bands, in r²SCAN, touch or overlap only slightly, and that functional can close a real gap."]}, "run_times": {"this_property": ["The learned potential PET-OMat, first guess at the structure, which DFT may not use (12 atoms): 20 s on 4 vCPUs (AMD EPYC).", "The learned potential PET-OMat, screening and relaxations of candidate slabs, 3 runs (at most 112 atoms): from 30 s (1 face) to 7.5 min (17 faces) on 16 vCPUs, summing to 9.2 min.", "r²SCAN relaxation in a fixed cell, 3 runs (cell with vacuum): from 71 s (60 atoms, 20 k-points, 5 steps) to 3.6 min (60 atoms, 24 k-points, 7 steps) on 16 vCPUs, summing to 6.8 min.", "r²SCAN single point (60 atoms, 54 k-points, cell with vacuum): 8 s on one H100 GPU.", "r²SCAN single point, 3 runs (12 atoms): from 2.9 min (1,512 k-points) to 4.6 min (1,344 k-points) on 4 vCPUs (Intel Xeon), summing to 11 min.", "r²SCAN single point, 2 runs (cell with vacuum): 88 s (60 atoms, 48 k-points) and 3.1 min (36 atoms, 90 k-points) on 16 vCPUs.", "r²SCAN single point with band energies, 3 runs (cell with vacuum): from 1.9 min (36 atoms, 90 k-points, bands at 29 k-points) to 2.2 min (60 atoms, 48 k-points, bands at 17 k-points) on 16 vCPUs (Intel Xeon), summing to 6.4 min.", "Together these used 8.0 vCPU-hours and 8 s of an H100.", "These runs were for 3 cuts of its faces together."]}}